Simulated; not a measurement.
{"material": "amorphous SiO₂/largely crystalline HfO₂ with an oxide layer of Ce, at 10.9×10¹⁴ cations/cm²", "family": "thinner and thicker dipole layers between amorphous silica and largely crystalline hafnia", "design": {"dopant": "Ce", "codopant": null, "share": 50, "cations": 12}, "added_cations_1e14_per_cm2": {"Ce": 10.88}, "method": "Learned potentials made this structure. NEP89 quenched the two films, and PET-MAD relaxed them, and then, with every mass set to 25 u, melted the middle of the stack at 5000 K, held it at 3200 K for 4.5 ps, cooled it to 1400 K in 9 ps and then to 100 K, and relaxed it. r²SCAN at 500 eV (PAW, Γ point, dipole correction) then relaxed it for up to 12 steps, towards 0.12 eV/Å. Atoms tagged 0 stayed where the potentials put them, and those tagged 2 moved as one body. The undoped stacks' and crystalline oxides' values were calculated beforehand in the DFT code, with the same PAW files. A threshold shift is the vacuum step of a blank, which is the same stack with a layer of HfO₂, less this stack's. The blank's layer has as many cations as this one. What HSE06 adds to the blank is taken from a blank with eight. No cell was tested for whether bonds still join the silica to the hafnia.", "check_against_measurements": "At this dose the method failed its check. With La, Al and Y, mean shifts from the blank were 0.37 V off, where predicting no shift gives 0.29, though the three came out in the measured order. From the stack with no layer, which wasn't the check's zero, they were 0.20 V off. The measured values were interpolated or scaled from other doses, and the other elements and quantities are unchecked at this one. No measured shift was compared for Ce.", "limits": "There is no silicon channel, gate metal or fixed charge, and the layer was put at the interface by hand. The potentials have no explicit long-range electrostatics. PET-MAD's energies favour large dipoles more than r²SCAN's do, so it probably exaggerates differences between layers. The slab's free faces can set its gap. The melt's height is fixed by an assumed volume for each oxide, which the added thickness mostly repeats.", "note": "This is one small glass. Its step scatters from glass to glass by 0.6 to 1.2 V, depending on the layer, so only the mean of many is a prediction. A state's shares are as the DFT code divides it among the atoms, and another division would give other shares.", "zero_of_the_shifts": "The blank only adds HfO₂ to HfO₂, which should shift nothing, yet its vacuum step lies 0.41 ± 0.05 V from that of the stack with no layer, for an unknown cause. So the zero of these shifts is unsure by about that much, and those from the blank were mostly more negative than the measured ones.", "threshold_shift_of_all_cells_V": {"mean": -0.742, "standard_error": 0.063, "cells": 125, "mean_from_the_stack_with_no_layer": -0.341}, "r2SCAN": {"vacuum_step_hafnia_less_silica_eV": -0.855, "slab_gap_eV": 1.339, "highest_filled_state_shares": {"Si": 0.0, "O": 0.89, "Hf": 0.04, "Ce": 0.07}, "lowest_empty_state_shares": {"Si": 0.0, "O": 0.05, "Hf": 0.0, "Ce": 0.95}, "threshold_shift_V": -0.989, "largest_force_left_eV_per_angstrom": 0.09, "dopants": {"Ce": {"effective_coordination_number": 5.41, "oxygen_bond_angstrom": 2.251, "share_of_its_oxygens_on_Si": 0.42, "share_of_its_oxygens_on_Hf": 0.4}}, "Si_O_Si_bridges": 40, "oxygens_on_one_Si": 16, "O_O_bonds": 0}, "structure_from_the_learned_potentials": {"cell_angstrom": [10.5, 10.5, 31.0], "elements": "Si O O O O Si O Si O O O O O O O O Si O O O O Si Si O Si Si Si Si O O O O O O O O O Si O O O Si Si O O O Si O Si Si Si Si O O Si O O O O O O O Si Si O O Si Si O Si O O Hf O O O Hf O O Hf O Hf Hf Hf O O O Hf Hf Hf O O O O O O O O O O O Hf O Hf Hf O O O Hf Hf O Hf O Hf O O O O O Hf Hf O O O O O Hf O O O O Hf Hf O Hf O O O O O O O Hf Hf Ce Ce Ce O O O O O O O O Ce O O O Ce Ce O O O Ce O O Ce O O Ce O O O Ce Ce Ce O O O", "tags": "111110011001101000000000011101110111111111001001100110110110101100000001212111111121211212121212122122221121111111212222212221112212211122221222111111111111111111111111111111111111", "positions_angstrom": [[2.614, 9.768, 10.993], [10.472, 4.905, 13.116], [8.484, 10.179, 13.843], [2.789, 8.149, 10.856], [2.323, 2.588, 18.09], [8.188, 0.898, 6.834], [1.486, 5.811, 5.185], [2.771, 0.175, 14.021], [8.843, 5.99, 11.094], [5.612, 6.841, 7.182], [10.018, 4.666, 8.444], [9.447, 0.686, 11.612], [0.903, 9.635, 21.863], [2.063, 1.444, 7.805], [5.122, 2.532, 11.598], [3.98, 1.221, 5.856], [5.26, 0.381, 6.427], [0.76, 6.857, 7.5], [5.217, 0.581, 8.028], [10.128, 4.132, 5.938], [8.543, 2.496, 7.161], [6.962, 6.324, 7.98], [1.515, 7.2, 6.094], [6.756, 0.891, 6.022], [4.861, 9.972, 9.136], [2.167, 6.642, 11.061], [9.267, 1.899, 10.53], [8.875, 1.021, 13.112], [9.312, 0.175, 5.86], [3.703, 1.487, 13.758], [9.625, 3.235, 11.428], [3.181, 5.886, 12.063], [3.102, 7.544, 6.308], [8.703, 8.982, 10.398], [7.509, 1.824, 15.463], [1.608, 0.424, 15.112], [3.981, 10.427, 10.401], [7.221, 3.346, 15.031], [1.476, 10.38, 10.03], [10.273, 1.653, 9.282], [6.684, 5.624, 9.424], [7.432, 8.539, 16.724], [1.259, 4.335, 5.899], [4.125, 8.691, 8.443], [1.735, 5.803, 9.708], [7.865, 5.227, 7.115], [2.407, 1.551, 6.175], [4.573, 7.431, 15.898], [9.592, 3.538, 13.036], [0.943, 5.465, 8.322], [9.067, 4.085, 7.193], [7.749, 9.153, 9.129], [6.98, 4.249, 11.614], [0.387, 9.993, 7.724], [9.942, 6.243, 12.273], [0.072, 7.24, 16.32], [1.448, 0.438, 5.479], [7.666, 2.117, 10.199], [6.497, 6.886, 11.806], [7.754, 7.709, 8.413], [6.072, 5.506, 19.133], [8.077, 10.421, 8.179], [6.692, 2.653, 11.452], [7.213, 5.697, 10.969], [0.643, 8.482, 5.542], [5.111, 9.277, 6.103], [0.287, 9.986, 6.101], [4.492, 8.036, 6.986], [2.027, 2.975, 5.441], [0.948, 0.635, 8.725], [1.867, 4.512, 7.402], [5.737, 3.141, 14.411], [8.436, 9.685, 24.276], [8.738, 1.035, 20.131], [4.556, 9.678, 25.763], [5.979, 2.844, 22.313], [10.091, 0.833, 21.637], [8.88, 7.788, 20.012], [5.126, 5.629, 14.027], [2.284, 6.324, 19.957], [9.201, 7.143, 13.383], [4.728, 7.763, 21.726], [0.602, 0.923, 25.373], [2.266, 9.733, 20.297], [7.321, 0.936, 23.993], [3.421, 6.198, 22.093], [0.9, 8.124, 19.829], [5.853, 0.931, 25.387], [7.416, 6.301, 20.394], [3.194, 6.169, 24.282], [3.379, 1.002, 20.168], [1.747, 9.671, 25.801], [8.731, 2.601, 22.18], [4.556, 6.172, 25.764], [0.684, 6.044, 21.378], [1.748, 6.168, 25.801], [5.982, 9.226, 13.101], [7.001, 6.184, 25.815], [1.751, 2.67, 25.8], [5.166, 2.906, 20.151], [4.606, 4.428, 23.799], [0.604, 7.921, 25.378], [4.602, 0.926, 23.801], [0.603, 4.421, 25.377], [1.968, 2.629, 20.26], [0.986, 5.882, 18.505], [4.559, 2.68, 25.756], [8.259, 4.36, 20.384], [7.26, 2.479, 20.721], [10.133, 7.929, 21.654], [3.437, 6.151, 18.05], [4.67, 1.181, 21.736], [7.185, 2.525, 18.614], [9.986, 4.338, 21.594], [9.849, 0.935, 23.79], [3.318, 2.717, 22.157], [9.853, 7.93, 23.794], [4.606, 7.92, 23.804], [9.806, 9.684, 25.747], [5.852, 4.431, 25.389], [8.439, 6.184, 24.282], [9.914, 1.745, 17.399], [7.324, 7.932, 23.996], [7.002, 2.682, 25.809], [6.998, 9.682, 25.806], [8.833, 9.614, 22.067], [4.625, 4.34, 21.65], [6.407, 8.179, 20.737], [2.075, 0.921, 23.985], [9.807, 6.179, 25.755], [10.458, 4.342, 16.402], [8.437, 2.685, 24.278], [3.192, 9.672, 24.284], [3.509, 7.99, 20.123], [10.124, 7.39, 18.27], [8.725, 6.239, 22.126], [9.85, 4.433, 23.793], [2.079, 7.92, 23.992], [7.324, 4.438, 23.998], [2.075, 4.42, 23.987], [0.724, 2.615, 21.893], [9.809, 2.681, 25.749], [5.855, 7.928, 25.391], [3.192, 2.672, 24.279], [5.611, 5.867, 17.186], [2.268, 4.648, 16.958], [3.949, 3.801, 13.291], [6.531, 9.674, 15.987], [2.286, 10.14, 12.528], [8.757, 5.957, 18.074], [2.686, 4.258, 14.834], [6.27, 9.445, 9.771], [6.426, 0.564, 21.094], [8.748, 9.01, 17.573], [0.886, 0.794, 19.893], [1.144, 0.812, 17.215], [8.299, 4.035, 13.939], [3.812, 9.526, 14.583], [7.425, 4.412, 16.243], [5.83, 0.685, 14.526], [4.987, 2.13, 18.106], [7.576, 7.278, 15.723], [2.989, 4.438, 20.241], [5.92, 5.939, 21.742], [9.098, 3.615, 18.11], [4.488, 0.893, 16.394], [0.186, 3.655, 19.729], [4.629, 7.437, 13.559], [4.531, 3.957, 17.028], [0.735, 6.988, 11.742], [7.841, 8.654, 12.314], [5.567, 10.46, 18.604], [9.923, 2.11, 13.739], [2.42, 9.752, 18.132], [7.453, 9.77, 19.665], [4.429, 9.237, 17.108], [9.273, 5.907, 15.475], [3.754, 9.7, 22.055], [7.413, 1.777, 12.714], [6.38, 8.033, 17.912]]}, "structure_after_r2SCAN": {"cell_angstrom": [10.5, 10.5, 31.0], "elements": "Si O O O O Si O Si O O O O O O O O Si O O O O Si Si O Si Si Si Si O O O O O O O O O Si O O O Si Si O O O Si O Si Si Si Si O O Si O O O O O O O Si Si O O Si Si O Si O O Hf O O O Hf O O Hf O Hf Hf Hf O O O Hf Hf Hf O O O O O O O O O O O Hf O Hf Hf O O O Hf Hf O Hf O Hf O O O O O Hf Hf O O O O O Hf O O O O Hf Hf O Hf O O O O O O O Hf Hf Ce Ce Ce O O O O O O O O Ce O O O Ce Ce O O O Ce O O Ce O O Ce O O O Ce Ce Ce O O O", "tags": "111110011001101000000000011101110111111111001001100110110110101100000001212111111121211212121212122122221121111111212222212221112212211122221222111111111111111111111111111111111111", "positions_angstrom": [[2.598, 9.744, 10.958], [10.429, 4.927, 13.05], [8.513, 10.164, 13.788], [2.782, 8.132, 10.805], [2.164, 2.567, 17.929], [8.188, 0.898, 6.834], [1.486, 5.811, 5.185], [2.677, 0.165, 13.948], [8.809, 5.95, 11.03], [5.612, 6.841, 7.182], [10.018, 4.666, 8.444], [9.446, 0.696, 11.557], [0.742, 9.624, 21.713], [2.063, 1.444, 7.805], [5.105, 2.456, 11.515], [3.98, 1.221, 5.856], [5.26, 0.381, 6.427], [0.76, 6.857, 7.5], [5.217, 0.581, 8.028], [10.128, 4.132, 5.938], [8.543, 2.496, 7.161], [6.962, 6.324, 7.98], [1.515, 7.2, 6.094], [6.756, 0.891, 6.022], [4.861, 9.972, 9.136], [2.142, 6.643, 11.025], [9.26, 1.906, 10.479], [8.865, 1.014, 13.055], [9.312, 0.175, 5.86], [3.574, 1.494, 13.666], [9.621, 3.248, 11.362], [3.136, 5.884, 12.033], [3.102, 7.544, 6.308], [8.708, 8.975, 10.396], [7.458, 1.817, 15.345], [1.489, 0.386, 15.004], [3.972, 10.413, 10.402], [7.16, 3.33, 14.904], [1.464, 10.371, 10.016], [10.279, 1.667, 9.244], [6.646, 5.617, 9.403], [7.292, 8.518, 16.561], [1.259, 4.335, 5.899], [4.125, 8.691, 8.443], [1.748, 5.776, 9.694], [7.865, 5.227, 7.115], [2.407, 1.551, 6.175], [4.432, 7.39, 15.718], [9.564, 3.553, 12.963], [0.943, 5.465, 8.322], [9.067, 4.085, 7.193], [7.756, 9.152, 9.127], [6.926, 4.219, 11.562], [0.387, 9.993, 7.724], [9.904, 6.255, 12.19], [-0.021, 7.296, 16.175], [1.448, 0.438, 5.479], [7.662, 2.113, 10.137], [6.474, 6.867, 11.783], [7.754, 7.709, 8.413], [5.985, 5.471, 18.946], [8.077, 10.421, 8.179], [6.668, 2.621, 11.382], [7.177, 5.675, 10.943], [0.643, 8.482, 5.542], [5.111, 9.277, 6.103], [0.287, 9.986, 6.101], [4.492, 8.036, 6.986], [2.027, 2.975, 5.441], [0.948, 0.635, 8.725], [1.867, 4.512, 7.402], [5.68, 3.124, 14.288], [8.271, 9.673, 24.102], [8.583, 1.034, 19.962], [4.39, 9.666, 25.589], [5.817, 2.831, 22.157], [9.931, 0.831, 21.477], [8.721, 7.75, 19.831], [5.088, 5.591, 13.929], [2.139, 6.324, 19.801], [9.166, 7.163, 13.291], [4.566, 7.759, 21.561], [0.436, 0.911, 25.199], [2.121, 9.729, 20.161], [7.156, 0.924, 23.819], [3.25, 6.194, 21.901], [0.754, 8.136, 19.665], [5.688, 0.919, 25.213], [7.24, 6.295, 20.273], [3.028, 6.157, 24.108], [3.238, 1.003, 19.988], [1.581, 9.659, 25.627], [8.568, 2.594, 22.007], [4.39, 6.16, 25.59], [0.518, 6.041, 21.204], [1.583, 6.156, 25.627], [5.918, 9.252, 13.047], [6.836, 6.172, 25.641], [1.585, 2.658, 25.626], [5.017, 2.925, 20.011], [4.44, 4.416, 23.625], [0.438, 7.909, 25.204], [4.436, 0.914, 23.627], [0.437, 4.409, 25.203], [1.806, 2.622, 20.119], [0.828, 5.865, 18.361], [4.393, 2.668, 25.582], [8.124, 4.362, 20.204], [7.102, 2.486, 20.557], [9.971, 7.924, 21.488], [3.295, 6.17, 17.881], [4.519, 1.18, 21.572], [7.015, 2.53, 18.448], [9.83, 4.331, 21.433], [9.683, 0.923, 23.616], [3.152, 2.708, 21.976], [9.688, 7.918, 23.62], [4.44, 7.908, 23.63], [9.64, 9.672, 25.574], [5.687, 4.419, 25.215], [8.274, 6.172, 24.108], [9.748, 1.734, 17.283], [7.158, 7.92, 23.822], [6.836, 2.67, 25.635], [6.833, 9.67, 25.632], [8.663, 9.602, 21.864], [4.451, 4.332, 21.489], [6.245, 8.175, 20.576], [1.91, 0.909, 23.811], [9.642, 6.167, 25.581], [10.357, 4.326, 16.239], [8.272, 2.673, 24.104], [3.026, 9.66, 24.11], [3.365, 7.994, 19.951], [9.993, 7.387, 18.112], [8.561, 6.23, 21.962], [9.685, 4.421, 23.619], [1.914, 7.908, 23.818], [7.158, 4.426, 23.824], [1.91, 4.408, 23.813], [0.568, 2.612, 21.747], [9.644, 2.669, 25.576], [5.689, 7.916, 25.217], [3.026, 2.66, 24.105], [5.495, 5.815, 16.995], [2.124, 4.642, 16.835], [3.891, 3.79, 13.188], [6.407, 9.684, 15.866], [2.212, 10.084, 12.479], [8.651, 5.963, 17.788], [2.585, 4.302, 14.684], [6.275, 9.447, 9.769], [6.256, 0.581, 20.886], [8.6, 8.989, 17.418], [0.737, 0.788, 19.758], [0.98, 0.81, 17.096], [8.244, 4.033, 13.827], [3.724, 9.528, 14.514], [7.322, 4.406, 16.106], [5.732, 0.686, 14.401], [4.805, 2.11, 17.982], [7.429, 7.304, 15.504], [2.832, 4.427, 20.041], [5.744, 5.93, 21.579], [8.934, 3.615, 17.96], [4.382, 0.881, 16.254], [0.033, 3.641, 19.572], [4.548, 7.427, 13.53], [4.362, 3.938, 16.88], [0.697, 7.004, 11.667], [7.781, 8.673, 12.29], [5.401, 10.405, 18.467], [9.897, 2.129, 13.672], [2.298, 9.762, 17.987], [7.309, 9.759, 19.502], [4.273, 9.222, 16.99], [9.168, 5.93, 15.354], [3.584, 9.695, 21.88], [7.392, 1.74, 12.641], [6.242, 7.986, 17.733]]}, "run_times": ["melt and quench of 2 cells with the learned potential PET-MAD, 64 runs (180 atoms): 2,544 to 5,465 s each on 4 vCPUs (AMD EPYC, Intel Xeon).", "r²SCAN relaxation, 127 runs (180 atoms): 558 to 12,392 s each on 16 vCPUs (AMD EPYC, Intel Xeon).", "HSE06 single point, 4 runs (180 atoms): 775 to 987 s each on 16 vCPUs (AMD EPYC, Intel Xeon)."]}